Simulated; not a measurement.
{"formula": "HgBeS2", "space_group": "I-42d", "property": "self-trapping of a carrier as a small polaron", "of": {"carrier": "electron"}, "method": {"name": "r²SCAN supercell at one k-point, searched from several distortions in PBEsol, with the carrier's self-interaction avoided by taking its energy from an orbital of the distorted, neutral cell and its forces from a run with a twentieth of it, and corrected for the cell's size", "program": "VASP 6.6.1, with our DFT code for the permittivities, and pydefect 0.10.1 for the correction", "known_error": "In 34 cases in oxides and halides, of which only three were free holes, it agreed with measurement on whether a carrier traps itself."}, "notes": ["A starting distortion around a single atom was calculated for Hg, and for no other element.", "The values leave out spin–orbit coupling.", "The remaining notes are on the crystal's structure and ground state.", "The gap in r²SCAN is typically 20 to 30% too narrow, by our tests."], "structure": {"cell": {"a": 5.481, "c": 10.228}, "sites": [["Hg", "4a", 0, 0, 0], ["Be", "4b", 0, 0, 0.5], ["S", "8d", 0.3182, 0.25, 0.125]], "relaxed_in": "r²SCAN", "starting_structure": "a calculated one from the Alexandria database"}, "values": {"trapping_energy_eV": 0.0}, "ground_state": {"method": "r²SCAN", "program": "our DFT code", "energy_above_hull_meV_per_atom": 45, "magnetic_order": "none"}, "notes_on_the_results": {"notes": ["The supercell has 48 atoms, and its images lie 10.1 Å apart. In that cell, at one mean-value k-point, away from Γ, VASP relaxed two starting distortions with PBEsol, and then with r²SCAN the lowest that stayed localised. In r²SCAN, at that k-point, the undistorted cell's lowest empty orbital is 61% on S and 35% on Hg, counting only what lies within spheres about the atoms, which would miss much of it if it is s-like. The electron's level is the energy of the lowest empty orbital of the distorted, neutral cell.", "A localised electron is only metastable, and costs 0.42 eV more than a free one at the conduction-band bottom. So the trapping energy is given as 0. Its level lies 0.17 eV below that edge, and the distortion costs 0.59 eV.", "39% of its orbital is on one Hg, with 42% in all on four S nearby. The Hg's 4 bonds to S, of 2.56 Å, lengthen by between 0.14 and 0.17 Å.", "These energies already include pydefect's correction for the cell's small size, mostly for the ions' polarisation beyond it. It lowers the electron's energy by 0.15 eV and deepens its level by 0.31 eV, but those parts depend on the supercell, and only the totals belong to the crystal. The correction uses a high-frequency permittivity of 6.2 to 6.9 by axis, and a static permittivity of 12.8 to 19.1 by axis."]}, "run_times": {"this_property": ["Our DFT code, r²SCAN single point (8 atoms, 75 k-points): 5 s on 4 vCPUs (Intel Xeon).", "Our DFT code, r²SCAN DFPT Γ-point phonons, permittivity and Born charges with their ground state (8 atoms, 5×5×5 k-mesh, further k-points of its own for the field's response): 23 s on 16 vCPUs (AMD EPYC).", "Our DFT code, r²SCAN DFPT Γ-point phonons with their ground state (8 atoms, 432 k-points): 28 s on 16 vCPUs (AMD EPYC).", "pydefect, finite-size charge corrections, 3 runs: 2 s each on 4 vCPUs (AMD EPYC), summing to 6 s."]}}